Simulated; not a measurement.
{"formula": "YRh2B2", "space_group": "Fddd", "property": "relaxed structure and formation energy", "method": {"name": "r²SCAN", "program": "dft", "known_error": "On alloys and other crystals with few anions or none in our tests, it missed measured formation enthalpies by 0.05 eV per atom and volumes by 1.5% on average. Its competing phases and elements may have used any of our builds. Put on one zero, their energies agreed within 0.13 meV per atom in nine of ten, but about one magnetic run in fifty ended in another state."}, "notes": ["A learned potential took the relaxation's first steps, and DFT finished it. No distortion of lower symmetry was looked for, except any that an order of spins or orbitals brings, so the crystal may be unstable against one.", "The hull is built from a list of measured and predicted phases of these elements, in the same method. Most of those were relaxed by a learned potential and then loosely by DFT, which in a few left the potential's cell as it was.", "In our tests the cohesive energies of 22 transition metals missed by 0.4 eV per atom on average, and a compound carries its elements' errors in proportion.", "The states at the Fermi level are averaged over about 0.1 eV.", "The formation energy is relative to hcp Y (ferromagnetic in r²SCAN, unlike the real metal; the moments lower that metal by about 40 meV per Y atom), fcc Rh and α-rhombohedral B."], "caution": "Some of these results are doubtful; see the notes after them.", "structure": {"origin_choice": 2, "cell": {"a": 6.19, "b": 9.138, "c": 10.078}, "sites": [["Y", "8a", 0.125, 0.125, 0.125], ["Rh", "16g", 0.125, 0.125, 0.4915], ["B", "16f", 0.125, 0.4403, 0.125]], "relaxed_in": "r²SCAN", "before_relaxation": {"source": "a calculated one from the Open Quantum Materials Database", "space_group": "Fddd", "origin_choice": 2, "cell": {"a": 6.165, "b": 9.187, "c": 10.231}, "sites": [["Y", "8a", 0.125, 0.125, 0.125], ["Rh", "16g", 0.125, 0.125, 0.4926], ["B", "16f", 0.125, 0.4403, 0.125]]}}, "values": {"formation_energy_eV_per_atom": -0.762, "energy_above_hull_meV_per_atom": 24, "cohesive_energy_eV_per_atom": 6.24, "band_gap_eV": 0.0, "states_at_fermi_level_per_eV_per_atom": 0.39, "unenhanced_sommerfeld_coefficient_mJ_per_K2_per_mol_of_atoms": 0.92, "density_g_per_cm3": 7.37, "volume_Å3_per_atom": 14.25, "magnetic_order": "none", "dimensions_of_bonding": 3, "is_polar": false, "nearest_neighbours_Å": {"Rh–B": 2.03, "Y–B": 2.88}, "neighbours": {"Y": "6 B (2 at 2.88 and 4 at 3.02 Å) and 8 Rh (4 at 3.00 and 4 at 3.37 Å) [4 more B at 3.53 Å]", "Rh": "4 B (2 at 2.03 and 2 at 2.16 Å), 3 Rh (1 at 2.69 and 2 at 2.76 Å) and 4 Y (2 at 3.00 and 2 at 3.37 Å) [RhB₄ tetrahedron, angles 98 to 126°]", "B": "4 Rh (2 at 2.03 and 2 at 2.16 Å) and 3 Y (1 at 2.88 and 2 at 3.02 Å)"}, "shortest_distances_of_other_pairs_Å": {"Y–Y": 3.74}, "lowest_mixture_of_other_formulas": [{"formula": "Y2Rh5B4", "space_group": "Fmmm", "share_of_atoms": 0.733, "formation_energy_eV_per_atom": -0.789, "structure_is_by_analogy": true}, {"formula": "YRhB2", "space_group": "Pnma", "share_of_atoms": 0.267, "formation_energy_eV_per_atom": -0.776, "structure_is_from": "our own calculations"}], "energy_above_that_mixture_meV_per_atom": 24}, "notes_on_the_results": {"notes": ["Learned potentials relaxed some other structures of this formula and put them higher, and DFT didn't calculate them, so one may still be lower. The nearest is in space group I4/mmm, and is estimated to lie about 20 meV per atom higher.", "The relaxed crystal is itself among the listed phases, one built by analogy with a form of YIr₂B₂.", "No lower state came from starting with parallel spins."]}, "run_times": {"relaxation_and_ground_state": ["The learned potential PET-MAD, first guess at the structure, which DFT may not use (10 atoms): 15 s on 4 vCPUs (Intel Xeon).", "r²SCAN single point, 5 runs (10 atoms): from 9 s (4×4×4 k-mesh, spin-polarised) to 19 s (9×9×9 k-mesh) on 4 vCPUs (AMD EPYC), summing to 68 s.", "r²SCAN relaxation, 2 runs (10 atoms, 6 steps): 11 s (256 k-points) and 11 s (9×9×9 k-mesh) on 16 vCPUs (AMD EPYC).", "r²SCAN single point with band energies (10 atoms, 7×7×7 k-mesh, bands at 280 k-points): 9 s on 16 vCPUs (AMD EPYC).", "Together these used 14 vCPU-minutes."]}}